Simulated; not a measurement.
{"guest": "Ta", "face": "C49-TiSi₂(021)", "about": "Ta in place of Ti, from the face inwards. That bears on whether it gathers at the face of a growing film of TiSi2, or is buried in it. The face was cut from the crystal with a = 3.54, b = 13.59, c = 3.57 Å, with Si outermost. By rev-vdW-DF2's static energies this ending would take up more Si even at the film's Si-poor limit, so the real face would probably be partly covered.", "method": "Plane-wave PAW DFT in VASP 6.6.1, with its usual datasets at 450 eV. rev-vdW-DF2 made the structures, from the proposals of the learned potential PET-MAD. RPBE, BEEF-vdW and r²SCAN+rVV10 are single points on those, with all lengths scaled to each one's own lattice. The face is an ideal one, in a small cell with no other defect, and energies are electronic unless they say otherwise. The slab is Ti24Si48, 11.8 Å thick with its lowest 24 atoms held, in a cell of 0.81 nm² by 25.3 Å. Its k-mesh is 2×2 shifted for structures and 4×4 shifted for energies, which are extrapolated from a Gaussian smearing of 0.2 eV, and have a dipole correction. The slab's runs have no spin, and each state was tested for a magnet from one start in rev-vdW-DF2. Against rev-vdW-DF2's, lengths are +0.8% in RPBE, -0.1% in BEEF-vdW, -0.4% in r²SCAN+rVV10. The guest is counted from solid Ta, and the atom that it replaces from solid Ti, which needn't be in equilibrium with this compound.", "search": "One Ti atom was replaced in each of 4 of its planes. At each site, PET-MAD relaxed 32 starts up to 1.5 Å off the site, and DFT the lowest one or two that stayed within 2.4 Å of it and left the other atoms on theirs. Any structure in which whole planes of the film had slid was set aside, even if lower, since these values are for the unfaulted film. The guest may be lower between the atoms, on top of the face, or where a neighbour has filled the site, none of which is sought here, and nor is any barrier.", "known_errors": ["Our check against measurements, mostly quoted ones, had only lone atoms in pure metals, with no halogen and only two on a lattice site. It added the interstitials' zero-point energies. For the deepest H's energy against the enthalpy of solution in the bulk, in 14 cases (H), rev-vdW-DF2 was off by a mean 0.11 eV (24% of their mean size), and by 21% in the changes between them, which met our mark. The first figure is 42% in RPBE, 52% in BEEF-vdW and 23% in r²SCAN+rVV10. For the face's state against the deepest, beside the enthalpy of segregation, in 15 cases (C, S, Si and H), rev-vdW-DF2 was off by a mean 0.29 eV (23% of their mean size), and by 56% in the changes between them, which missed our mark. The first figure is 25% in RPBE, 25% in BEEF-vdW and 30% in r²SCAN+rVV10. Those on a lattice site were off by 0.70 eV (50%) and 0.75 eV (79%), against measurements that we had marked beforehand as weak.", "In random samples, the differences between a case's states and tops moved by a mean 0.01 eV (1% of their mean size) and at most 0.10 eV, in 174 cases, with two more k-points each way in rev-vdW-DF2. Lone atoms' formation energies then moved by a mean 0.01 eV (1% of their mean size) and at most 0.14 eV, in 171 cases. The Bader charges' grid wasn't tested.", "Our DFT code, a second code with its own datasets, differed on the energies between states and tops by a mean 0.02 eV (1% of their mean size) and at most 0.14 eV, in 122 cases, and in r²SCAN+rVV10 by a mean 0.02 eV (1% of their mean size) and at most 0.15 eV, in 122 cases. It didn't repeat the formation energies.", "On lattice sites, a larger slab moved those differences in rev-vdW-DF2 by a mean 0.11 eV (13% of their mean size) and at most 0.53 eV, in 18 cases, and the formation energies by a mean 0.09 eV (5% of their mean size) and at most 0.59 eV, in 20 cases.", "Between the atoms, a larger slab moved those differences in rev-vdW-DF2 by a mean 0.08 eV (4% of their mean size) and at most 0.37 eV, in 9 cases, and the formation energies by a mean 0.05 eV (4% of their mean size) and at most 0.20 eV, in 9 cases.", "With three times the starts, on the same potential, 1 of 119 states and 1 of 15 tops were new or over 0.05 eV lower."], "sites": [{"site_under_the_outermost_atoms_Å": 1.0, "the_guest_lies": "in the site", "formation_energy_eV": {"rev-vdW-DF2": 0.54, "RPBE": 0.44, "BEEF-vdW": 0.48, "r²SCAN+rVV10": 0.49, "range": "0.10 eV, 21% of their mean size", "signs": "agree"}, "energy_over_that_at_4.5_Å_eV": {"rev-vdW-DF2": -0.07, "RPBE": -0.09, "BEEF-vdW": -0.07, "r²SCAN+rVV10": -0.09, "range": "0.02 eV, of values near zero", "signs": "agree"}, "in_rev-vdW-DF2": {"move_off_the_site_Å": 0.06, "height_over_the_clean_face's_outermost_atoms_Å": -1.11, "nearest_neighbours_Å": {"Si": [2.59, 2.59, 2.6, 2.67, 2.67, 2.68, 2.68, 2.68], "Ti": [3.24]}, "bader_charge_e": 0.88, "largest_move_of_a_film_atom_Å": 0.03, "it_and_its_neighbours_Å": "Ta 0.00 0.00 -1.11; Si 2.19 0.66 -2.32; Si 0.16 -2.28 -2.32; Si -0.80 0.55 -3.52; Si 0.35 -2.40 0.02; Si 2.37 0.51 0.02; Si -2.09 1.44 -0.26; Si -0.52 2.53 -1.84; Si -2.55 -0.41 -1.84; Ti 2.66 -1.84 -1.29"}}, {"site_under_the_outermost_atoms_Å": 1.3, "the_guest_lies": "in the site", "formation_energy_eV": {"rev-vdW-DF2": 0.52, "RPBE": 0.44, "BEEF-vdW": 0.46, "r²SCAN+rVV10": 0.5, "range": "0.08 eV, 17% of their mean size", "signs": "agree"}, "energy_over_that_at_4.5_Å_eV": {"rev-vdW-DF2": -0.09, "RPBE": -0.09, "BEEF-vdW": -0.09, "r²SCAN+rVV10": -0.08, "range": "0.01 eV, of values near zero", "signs": "agree"}, "in_rev-vdW-DF2": {"move_off_the_site_Å": 0.03, "height_over_the_clean_face's_outermost_atoms_Å": -1.32, "nearest_neighbours_Å": {"Si": [2.58, 2.58, 2.68, 2.7, 2.7, 2.76, 2.76, 2.78, 2.78], "Ti": [3.27, 3.27]}, "bader_charge_e": 0.86, "largest_move_of_a_film_atom_Å": 0.05, "it_and_its_neighbours_Å": "Ta 0.00 0.00 -1.32; Si 1.36 1.24 -3.12; Si -0.68 -1.71 -3.12; Si 2.16 -1.49 -1.83; Si -2.29 -0.55 0.01; Si -0.29 2.34 0.01; Si -0.52 2.52 -2.32; Si -2.54 -0.40 -2.32; Si 2.53 0.38 -0.25; Si 0.54 -2.51 -0.25; Ti -2.68 1.85 -1.06; Ti -1.32 0.92 -4.17"}}, {"site_under_the_outermost_atoms_Å": 4.2, "the_guest_lies": "in the site", "formation_energy_eV": {"rev-vdW-DF2": 0.54, "RPBE": 0.46, "BEEF-vdW": 0.48, "r²SCAN+rVV10": 0.5, "range": "0.08 eV, 16% of their mean size", "signs": "agree"}, "energy_over_that_at_4.5_Å_eV": {"rev-vdW-DF2": -0.07, "RPBE": -0.07, "BEEF-vdW": -0.07, "r²SCAN+rVV10": -0.07, "range": "0.00 eV, of values near zero", "signs": "agree"}, "in_rev-vdW-DF2": {"move_off_the_site_Å": 0.01, "height_over_the_clean_face's_outermost_atoms_Å": -4.18, "nearest_neighbours_Å": {"Si": [2.6, 2.6, 2.61, 2.61, 2.68, 2.68, 2.69, 2.7, 2.97, 2.97]}, "bader_charge_e": 0.83, "largest_move_of_a_film_atom_Å": 0.06, "it_and_its_neighbours_Å": "Ta 0.00 0.00 -4.18; Si 0.16 -2.28 -5.43; Si 2.19 0.66 -5.43; Si -1.17 -1.37 -2.30; Si 0.87 1.58 -2.30; Si -0.46 2.48 -5.10; Si -2.48 -0.45 -5.10; Si -0.77 0.53 -6.70; Si -2.15 1.49 -3.49; Si 0.72 -2.66 -3.06; Si 2.74 0.27 -3.06"}}, {"site_under_the_outermost_atoms_Å": 4.5, "the_guest_lies": "in the site", "formation_energy_eV": {"rev-vdW-DF2": 0.61, "RPBE": 0.53, "BEEF-vdW": 0.55, "r²SCAN+rVV10": 0.57, "range": "0.08 eV, 14% of their mean size", "signs": "agree"}, "in_rev-vdW-DF2": {"move_off_the_site_Å": 0.02, "height_over_the_clean_face's_outermost_atoms_Å": -4.45, "nearest_neighbours_Å": {"Si": [2.61, 2.61, 2.61, 2.61, 2.67, 2.7, 2.7, 2.8, 2.84, 2.84]}, "bader_charge_e": 0.82, "largest_move_of_a_film_atom_Å": 0.04, "it_and_its_neighbours_Å": "Ta 0.00 0.00 -4.45; Si -2.11 -0.72 -3.09; Si -0.07 2.23 -3.09; Si -0.81 -1.62 -6.34; Si 1.23 1.33 -6.34; Si 2.14 -1.48 -5.08; Si 2.47 0.46 -3.47; Si 0.44 -2.47 -3.47; Si 0.72 -0.50 -1.80; Si -0.61 2.58 -5.45; Si -2.64 -0.34 -5.45"}}], "run_times": ["rev-vdW-DF2 single points on a crystal at several volumes in VASP, 3 runs (1 to 6 atoms): 398 to 1,139 s each on 16 vCPUs (AMD EPYC).", "RPBE single points on a crystal at several volumes in VASP, 3 runs (1 to 6 atoms): 25 to 303 s each on 16 vCPUs (AMD EPYC, Intel Xeon).", "BEEF-vdW single points on a crystal at several volumes in VASP, 3 runs (1 to 6 atoms): 386 to 1,017 s each on 16 vCPUs (AMD EPYC).", "r²SCAN+rVV10 single points on a crystal at several volumes in VASP, 3 runs (1 to 6 atoms): 97 to 1,072 s each on 16 vCPUs (AMD EPYC).", "a search with the learned potential PET-MAD, 5 runs (72 atoms): 40 to 65 s each on 16 vCPUs (AMD EPYC, Intel Xeon).", "rev-vdW-DF2 relaxation of a slab in VASP, with the learned potential PET-MAD choosing the steps, 6 runs (72 atoms): 431 to 1,015 s each on 16 vCPUs (AMD EPYC, Intel Xeon).", "rev-vdW-DF2 single point on a slab in VASP, with Bader's charges by critic2, 5 runs (72 atoms): 879 to 1,776 s each on 16 vCPUs (AMD EPYC, Intel Xeon).", "RPBE, BEEF-vdW and r²SCAN+rVV10 single points on a slab in VASP, 5 runs (72 atoms): 4,096 to 15,576 s each on 16 vCPUs (AMD EPYC, Intel Xeon).", "rev-vdW-DF2 test for spin in VASP, 5 runs (72 atoms): 662 to 1,034 s each on 16 vCPUs (AMD EPYC, Intel Xeon)."]}